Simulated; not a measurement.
{"formula": "Pr2Te4O11", "space_group": "C2/c", "property": "relaxed structure and ground state", "method": {"name": "r²SCAN", "program": "our DFT code", "spin_orbit_shift_from": {"band gap": "r²SCAN+SOC in VASP", "formation energy": "r²SCAN+SOC in VASP"}, "in_general": "The crystal is relaxed with density functional theory in our DFT code, a plane-wave PAW code, using r²SCAN, a meta-GGA functional, with spin. DFT starts from a learned potential's guess (PET-MAD or PET-OMat) where that lies near the starting structure, and from the starting structure too where the guess goes far. A few collinear magnetic orders are tried wherever a moment survives, and the relaxation keeps the starting symmetry unless such an order lowers it. All this is at 0 K, for perfectly ordered crystals, without zero-point energy, spin–orbit coupling, a Hubbard U or long-range dispersion forces.", "caveats": ["Holding 4f in the core leaves false steps in formation energy. Beyond La's own error against measurement, our sesquioxides in plain r²SCAN are bound too weakly by 0.4 eV for each Pr, 0.25 for Nd and 0.1 for Sm, and too strongly by up to 0.1 for Tb to Er and 0.2 for Tm.", "The steps are smaller in alloys. The energy above competing phases mostly cancels these steps. A frozen 4f shell overstates the lanthanides' contraction. In our r²SCAN tests against measured cells, insulators' volumes were typically 2% too large with Pr or Nd and 1 to 2% too small with Dy to Tm, against 0.5% too large with Y, La or Lu.", "Pr's filled 4f level can really lie above the anions' bands, and narrow the gap greatly. Pr₂O₃'s measured optical gap is 3.9 eV (quoted by Boust et al., arXiv:2110.00400), while in our test HSE06 gave 5.3 with that shell frozen.", "Our PAW files hold the 4f electrons of Pr in the core, as those of a trivalent ion, so its 4f moments and levels are left out unless a method treats that shell by name."]}, "notes": ["Pr is calculated as trivalent, with its 4f electrons held in the core, so their moment and levels are left out. Its PAW file is pslibrary's, regenerated by Quantum ESPRESSO 7.5's atomic code with an added f projector that was set by agreement with VASP."], "values": {"volume_Å3_per_atom": 15.74, "density_g_per_cm3": 6.01, "formation_energy_eV_per_atom": -1.947, "band_gap_eV": 3.84, "least_direct_gap_eV": 4.04, "formation_energy_with_spin_orbit_eV_per_atom": -1.934, "band_gap_with_spin_orbit_eV": 3.81, "magnetic_order_without_4f_moments": "none"}, "structure": {"cell": {"a": 12.756, "b": 5.283, "c": 16.475, "beta": 105.44}, "sites": [["Pr", "8f", 0.1178, 0.2449, 0.0375], ["Te", "8f", 0.1184, 0.2261, 0.7011], ["Te", "8f", 0.1319, 0.2205, 0.3727], ["O", "4e", 0, 0.6522, 0.25], ["O", "8f", 0.0255, 0.0953, 0.6008], ["O", "8f", 0.0734, 0.3765, 0.4531], ["O", "8f", 0.1456, 0.45, 0.1716], ["O", "8f", 0.2073, 0.0389, 0.9421], ["O", "8f", 0.2515, 0.4312, 0.3727]], "relaxed_in": "r²SCAN", "starting_structure": "a measured one from the Crystallography Open Database", "before_relaxation": {"space_group": "C2/c", "cell": {"a": 12.688, "b": 5.236, "c": 16.292, "beta": 106.05}, "sites": [["Pr", "8f", 0.1189, 0.2442, 0.0376], ["Te", "8f", 0.1198, 0.2296, 0.703], ["Te", "8f", 0.1295, 0.2224, 0.3714], ["O", "4e", 0, 0.6458, 0.25], ["O", "8f", 0.0266, 0.0948, 0.6014], ["O", "8f", 0.0724, 0.3795, 0.4528], ["O", "8f", 0.1476, 0.4453, 0.1727], ["O", "8f", 0.2068, 0.0394, 0.9422], ["O", "8f", 0.2495, 0.4336, 0.3703]]}}, "measured": ["Measured at an unlisted temperature: a = 12.688 Å, b = 5.236 Å, c = 16.292 Å and β = 106.05° (Ijjaali et al., Journal of Alloys and Compounds 354, 115, 2003; COD 1531569). The relaxed volume is 2.9% larger. In the measured cell, the relaxed fractional coordinates put every atom within 0.05 Å of its measured place."], "notes_on_the_results": {"notes": ["Relaxed Pr₂Te₄O₁₁: space group C2/c, 34 atoms in the primitive cell, 15.74 Å³ per atom, 6.01 g/cm³", "Neighbours: Pr has 8 O at 2.40 to 2.63 Å [1 more O at 3.55 Å]. Te1 has 4 O (3 at 1.84 to 2.00 and 1 at 2.45 Å) [TeO₃ trigonal pyramid]. Te2 has 3 O (1 at 1.87, 1 at 1.88 and 1 at 1.89 Å) [TeO₃ trigonal pyramid]. O1 has 2 Te at 2.00 Å (142° apart). O2, O3 and O5 have 1 Te at 1.87 to 1.89 Å and 2 Pr at 2.42 to 2.63 Å. O4 has 1 Te at 1.84 Å and 1 Pr at 2.40 Å. O6 has 2 Te at 1.89 and 2.45 Å and 1 Pr at 2.53 Å. The shortest Pr–Pr distance is 3.89 Å.", "Formation energy: −1.947 eV per atom, from double hcp Pr (space group P6_3/mmc), trigonal Te (space group P3_121) and O₂ molecules.", "Holding 4f in the core leaves false steps in formation energy. Beyond La's own error against measurement, our sesquioxides in plain r²SCAN are bound too weakly by 0.4 eV for each Pr, 0.25 for Nd and 0.1 for Sm, and too strongly by up to 0.1 for Tb to Er and 0.2 for Tm. Gd's and Lu's, with 4f in the valence, are 0.15 and 0.2 too weak on that scale. The steps are smaller in alloys. The energy above competing phases mostly cancels these steps. A frozen 4f shell overstates the lanthanides' contraction. In our r²SCAN tests against measured cells, insulators' volumes were typically 2% too large with Pr or Nd and 1 to 2% too small with Dy to Tm, against 0.5% too large with Y, La or Lu. Pr's filled 4f level can really lie above the anions' bands, and narrow the gap greatly. Pr₂O₃'s measured optical gap is 3.9 eV (quoted by Boust et al., arXiv:2110.00400), while in our test HSE06 gave 5.3 with that shell frozen.", "Magnetism: no moments survive from a start with parallel spins. Pr's 4f moment is left out, since its 4f electrons are held in the core.", "Band gap (r²SCAN): 3.84 eV, indirect, from Γ to a point near k = (0, 0.57, 0). The least direct gap is 4.04 eV, at a point near k = (1, 0.34, 0). Here k is in the reciprocal axes of the conventional cell.", "Band gap in VASP's r²SCAN, with spin–orbit coupling: 3.80 eV, against 3.82 eV without it. The same change would take the gap in our DFT code's r²SCAN to 3.81 eV, and its least direct gap to 4.01.", "In VASP's r²SCAN the coupling raises the formation energy by 0.013 eV per atom, which would take the value in our DFT code's r²SCAN to −1.934."]}, "run_times": {"this_calculation": ["The learned potential PET-OMat, first guess at the structure, which DFT may not use (34 atoms): 18 s on 4 vCPUs (AMD EPYC).", "Our DFT code, r²SCAN single point, 2 runs (34 atoms): 15 s (25 k-points, spin-polarised) and 28 s (98 k-points) on 16 vCPUs (AMD EPYC).", "Our DFT code, r²SCAN relaxation (34 atoms, 25 k-points, 10 steps): 34 s on 16 vCPUs (AMD EPYC).", "Our DFT code, r²SCAN single point with band energies, 3 runs (34 atoms, 25 k-points): from 13 s (bands at 45 k-points) to 33 s (bands at 48 k-points) on 16 vCPUs, summing to 67 s."]}}